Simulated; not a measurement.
{"formula": "Rb2WSe4", "space_group": "Pnma", "property": "infrared spectrum", "method": {"name": "r²SCAN+rVV10, from the harmonic vibrations at Γ and the Born charges, with the response to a field in r²SCAN", "program": "dft", "known_error": "In our tests of r²SCAN on 200 measured infrared and Raman lines of 41 crystals, half of the frequencies were within 1.6% and nine in ten within 7%, soft ones worst, but no intensity was compared with a measurement."}, "notes": ["By symmetry, the optical modes are 13Ag + 8B1g + 13B2g + 8B3g, seen in Raman spectra alone; 12B1u + 7B2u + 12B3u, seen in infrared spectra alone; and 8Au, seen in neither.", "Only a few kinds of bond are examined in naming a mode's motion, so it may also stretch others.", "The lines are at their harmonic, transverse frequencies. Stability away from Γ wasn't calculated. Intensities are areas, averaged over directions and for a mole of the formula as it's written. A relative one has the largest as 100, and is null where symmetry forbids the line. Brackets give the direction of the field that is absorbed. Only the main shares of the kinetic energy are given.", "The values leave out spin–orbit coupling.", "The remaining notes are on the crystal's structure and ground state.", "The gap in r²SCAN+rVV10 is typically 20 to 30% too narrow, by our tests."], "caution": "Some of these results are doubtful; see the notes after them.", "values": {"infrared_active_lines": 31, "strongest_line_cm-1": 314, "its_intensity_km_per_mol": 164, "total_intensity_km_per_mol": 613, "highest_polar_longitudinal_frequency_cm-1": 330, "lines": [{"frequency_cm-1": 20, "symmetry": "Ag", "relative_intensity": null, "raman_active": true, "kinetic_energy": "Se 59%, Rb 24%, W 17%"}, {"frequency_cm-1": 23, "symmetry": "Au", "relative_intensity": null, "raman_active": false, "kinetic_energy": "Se 54%, W 28%, Rb 18%", "motion": "shifts WSe₄ groups"}, {"frequency_cm-1": 24, "symmetry": "B1g", "relative_intensity": null, "raman_active": true, "kinetic_energy": "Se 63%, W 26%", "motion": "shifts WSe₄ groups"}, {"frequency_cm-1": 26, "symmetry": "B1u (∥ c)", "relative_intensity": 0, "raman_active": false, "kinetic_energy": "Se 47%, W 28%, Rb 25%", "motion": "shifts WSe₄ groups"}, {"frequency_cm-1": 28, "symmetry": "B3g", "relative_intensity": null, "raman_active": true, "kinetic_energy": "Se 90%", "motion": "turns WSe₄ groups"}, {"frequency_cm-1": 28, "symmetry": "B2u (∥ b)", "relative_intensity": 0, "raman_active": false, "kinetic_energy": "Se 92%", "motion": "turns WSe₄ groups"}, {"frequency_cm-1": 30, "symmetry": "B2g", "relative_intensity": null, "raman_active": true, "kinetic_energy": "Se 57%, Rb 34%"}, {"frequency_cm-1": 31, "symmetry": "B3g", "relative_intensity": null, "raman_active": true, "kinetic_energy": "Se 51%, W 30%, Rb 18%", "motion": "shifts WSe₄ groups"}, {"frequency_cm-1": 38, "symmetry": "B1g", "relative_intensity": null, "raman_active": true, "kinetic_energy": "Se 76%, Rb 19%", "motion": "turns WSe₄ groups"}, {"frequency_cm-1": 39, "symmetry": "Ag", "relative_intensity": null, "raman_active": true, "kinetic_energy": "Se 49%, W 30%, Rb 20%", "motion": "shifts WSe₄ groups"}, {"frequency_cm-1": 40, "symmetry": "Au", "relative_intensity": null, "raman_active": false, "kinetic_energy": "Se 78%, Rb 21%", "motion": "turns WSe₄ groups"}, {"frequency_cm-1": 42, "symmetry": "B2g", "relative_intensity": null, "raman_active": true, "kinetic_energy": "Se 54%, W 36%", "motion": "shifts WSe₄ groups"}, {"frequency_cm-1": 46, "symmetry": "B3u (∥ a)", "relative_intensity": 0, "raman_active": false, "kinetic_energy": "Se 58%, Rb 24%, W 18%"}, {"frequency_cm-1": 48, "symmetry": "Au", "relative_intensity": null, "raman_active": false, "kinetic_energy": "Se 83%, Rb 16%", "motion": "turns WSe₄ groups"}, {"frequency_cm-1": 49, "symmetry": "Ag", "relative_intensity": null, "raman_active": true, "kinetic_energy": "Se 53%, Rb 37%"}, {"frequency_cm-1": 50, "symmetry": "B2g", "relative_intensity": null, "raman_active": true, "kinetic_energy": "Se 42%, Rb 34%, W 24%"}, {"frequency_cm-1": 51, "symmetry": "B1u (∥ c)", "relative_intensity": 5, "raman_active": false, "kinetic_energy": "Se 79%, Rb 20%", "motion": "turns WSe₄ groups"}, {"frequency_cm-1": 52, "symmetry": "B3g", "relative_intensity": null, "raman_active": true, "kinetic_energy": "Se 80%, Rb 19%", "motion": "turns WSe₄ groups"}, {"frequency_cm-1": 52, "symmetry": "B1g", "relative_intensity": null, "raman_active": true, "kinetic_energy": "Rb 66%, Se 34%"}, {"frequency_cm-1": 53, "symmetry": "B2u (∥ b)", "relative_intensity": 0, "raman_active": false, "kinetic_energy": "Se 73%, Rb 27%", "motion": "turns WSe₄ groups"}, {"frequency_cm-1": 53, "symmetry": "B3u (∥ a)", "relative_intensity": 2, "raman_active": false, "kinetic_energy": "Rb 72%, Se 16%"}, {"frequency_cm-1": 56, "symmetry": "B1u (∥ c)", "relative_intensity": 7, "raman_active": false, "kinetic_energy": "Rb 85%"}, {"frequency_cm-1": 56, "symmetry": "B3u (∥ a)", "relative_intensity": 0, "raman_active": false, "kinetic_energy": "Se 66%, Rb 26%"}, {"frequency_cm-1": 60, "symmetry": "Ag", "relative_intensity": null, "raman_active": true, "kinetic_energy": "Rb 62%, Se 25%"}, {"frequency_cm-1": 60, "symmetry": "Au", "relative_intensity": null, "raman_active": false, "kinetic_energy": "Rb 79%, Se 20%"}, {"frequency_cm-1": 61, "symmetry": "B1g", "relative_intensity": null, "raman_active": true, "kinetic_energy": "Se 73%, Rb 25%", "motion": "turns WSe₄ groups"}, {"frequency_cm-1": 62, "symmetry": "B2g", "relative_intensity": null, "raman_active": true, "kinetic_energy": "Rb 77%, Se 22%"}, {"frequency_cm-1": 63, "symmetry": "B3g", "relative_intensity": null, "raman_active": true, "kinetic_energy": "Rb 76%, Se 22%"}, {"frequency_cm-1": 64, "symmetry": "B2u (∥ b)", "relative_intensity": 16, "raman_active": false, "kinetic_energy": "Rb 76%, Se 21%"}, {"frequency_cm-1": 65, "symmetry": "B3g", "relative_intensity": null, "raman_active": true, "kinetic_energy": "Rb 71%, Se 23%"}, {"frequency_cm-1": 65, "symmetry": "Ag", "relative_intensity": null, "raman_active": true, "kinetic_energy": "Rb 96%"}, {"frequency_cm-1": 69, "symmetry": "B2u (∥ b)", "relative_intensity": 14, "raman_active": false, "kinetic_energy": "Rb 60%, Se 33%"}, {"frequency_cm-1": 70, "symmetry": "B3u (∥ a)", "relative_intensity": 7, "raman_active": false, "kinetic_energy": "Rb 88%"}, {"frequency_cm-1": 70, "symmetry": "B2g", "relative_intensity": null, "raman_active": true, "kinetic_energy": "Rb 76%, Se 15%"}, {"frequency_cm-1": 71, "symmetry": "Au", "relative_intensity": null, "raman_active": false, "kinetic_energy": "Rb 61%, Se 28%"}, {"frequency_cm-1": 72, "symmetry": "B1u (∥ c)", "relative_intensity": 3, "raman_active": false, "kinetic_energy": "Rb 82%"}, {"frequency_cm-1": 73, "symmetry": "B1g", "relative_intensity": null, "raman_active": true, "kinetic_energy": "Rb 73%, Se 21%"}, {"frequency_cm-1": 75, "symmetry": "B3u (∥ a)", "relative_intensity": 8, "raman_active": false, "kinetic_energy": "Rb 73%, Se 24%"}, {"frequency_cm-1": 80, "symmetry": "Ag", "relative_intensity": null, "raman_active": true, "kinetic_energy": "Rb 77%, Se 15%"}, {"frequency_cm-1": 82, "symmetry": "B1u (∥ c)", "relative_intensity": 9, "raman_active": false, "kinetic_energy": "Rb 70%, Se 25%"}, {"frequency_cm-1": 84, "symmetry": "B2g", "relative_intensity": null, "raman_active": true, "kinetic_energy": "Rb 83%, Se 16%"}, {"frequency_cm-1": 86, "symmetry": "Ag", "relative_intensity": null, "raman_active": true, "kinetic_energy": "Rb 53%, Se 45%"}, {"frequency_cm-1": 91, "symmetry": "B2g", "relative_intensity": null, "raman_active": true, "kinetic_energy": "Rb 62%, Se 37%"}, {"frequency_cm-1": 93, "symmetry": "B3u (∥ a)", "relative_intensity": 13, "raman_active": false, "kinetic_energy": "Rb 62%, Se 23%, W 16%"}, {"frequency_cm-1": 95, "symmetry": "B1u (∥ c)", "relative_intensity": 5, "raman_active": false, "kinetic_energy": "Rb 74%, Se 16%"}, {"frequency_cm-1": 105, "symmetry": "Au", "relative_intensity": null, "raman_active": false, "kinetic_energy": "Se 97%", "motion": "bends WSe₄ groups"}, {"frequency_cm-1": 107, "symmetry": "B1g", "relative_intensity": null, "raman_active": true, "kinetic_energy": "Se 94%", "motion": "bends WSe₄ groups"}, {"frequency_cm-1": 107, "symmetry": "B2u (∥ b)", "relative_intensity": 0, "raman_active": false, "kinetic_energy": "Se 97%", "motion": "bends WSe₄ groups"}, {"frequency_cm-1": 108, "symmetry": "B3g", "relative_intensity": null, "raman_active": true, "kinetic_energy": "Se 95%", "motion": "bends WSe₄ groups"}, {"frequency_cm-1": 113, "symmetry": "B1u (∥ c)", "relative_intensity": 0, "raman_active": false, "kinetic_energy": "Se 90%", "motion": "bends WSe₄ groups"}, {"frequency_cm-1": 113, "symmetry": "B3u (∥ a)", "relative_intensity": 0, "raman_active": false, "kinetic_energy": "Se 82%", "motion": "bends WSe₄ groups"}, {"frequency_cm-1": 115, "symmetry": "B1g", "relative_intensity": null, "raman_active": true, "kinetic_energy": "Se 78%, W 21%", "motion": "bends WSe₄ groups"}, {"frequency_cm-1": 115, "symmetry": "B2u (∥ b)", "relative_intensity": 0, "raman_active": false, "kinetic_energy": "Se 78%, W 21%", "motion": "bends WSe₄ groups"}, {"frequency_cm-1": 116, "symmetry": "Au", "relative_intensity": null, "raman_active": false, "kinetic_energy": "Se 79%, W 19%", "motion": "bends WSe₄ groups"}, {"frequency_cm-1": 116, "symmetry": "B2g", "relative_intensity": null, "raman_active": true, "kinetic_energy": "Se 83%", "motion": "bends WSe₄ groups"}, {"frequency_cm-1": 116, "symmetry": "B3g", "relative_intensity": null, "raman_active": true, "kinetic_energy": "Se 79%, W 21%", "motion": "bends WSe₄ groups"}, {"frequency_cm-1": 117, "symmetry": "B2g", "relative_intensity": null, "raman_active": true, "kinetic_energy": "Se 74%, W 18%", "motion": "bends WSe₄ groups"}, {"frequency_cm-1": 118, "symmetry": "B3u (∥ a)", "relative_intensity": 1, "raman_active": false, "kinetic_energy": "Se 77%, W 19%", "motion": "bends WSe₄ groups"}, {"frequency_cm-1": 119, "symmetry": "Ag", "relative_intensity": null, "raman_active": true, "kinetic_energy": "Se 77%, W 21%", "motion": "bends WSe₄ groups"}, {"frequency_cm-1": 119, "symmetry": "B1u (∥ c)", "relative_intensity": 1, "raman_active": false, "kinetic_energy": "Se 75%, W 23%", "motion": "bends WSe₄ groups"}, {"frequency_cm-1": 119, "symmetry": "Ag", "relative_intensity": null, "raman_active": true, "kinetic_energy": "Se 71%, Rb 27%", "motion": "bends WSe₄ groups"}, {"frequency_cm-1": 126, "symmetry": "Ag", "relative_intensity": null, "raman_active": true, "kinetic_energy": "Se 85%", "motion": "bends WSe₄ groups"}, {"frequency_cm-1": 126, "symmetry": "B2g", "relative_intensity": null, "raman_active": true, "kinetic_energy": "Se 79%, W 16%", "motion": "bends WSe₄ groups"}, {"frequency_cm-1": 127, "symmetry": "B1u (∥ c)", "relative_intensity": 0, "raman_active": false, "kinetic_energy": "Se 79%", "motion": "bends WSe₄ groups"}, {"frequency_cm-1": 127, "symmetry": "B3u (∥ a)", "relative_intensity": 1, "raman_active": false, "kinetic_energy": "Se 78%", "motion": "bends WSe₄ groups"}, {"frequency_cm-1": 285, "symmetry": "B2g", "relative_intensity": null, "raman_active": true, "kinetic_energy": "Se 98%", "motion": "stretches W–Se symmetrically"}, {"frequency_cm-1": 285, "symmetry": "B3u (∥ a)", "relative_intensity": 7, "raman_active": false, "kinetic_energy": "Se 97%", "motion": "stretches W–Se symmetrically"}, {"frequency_cm-1": 286, "symmetry": "B1u (∥ c)", "relative_intensity": 0, "raman_active": false, "kinetic_energy": "Se 98%", "motion": "stretches W–Se symmetrically"}, {"frequency_cm-1": 286, "symmetry": "Ag", "relative_intensity": null, "raman_active": true, "kinetic_energy": "Se 98%", "motion": "stretches W–Se symmetrically"}, {"frequency_cm-1": 311, "symmetry": "B3u (∥ a)", "relative_intensity": 84, "raman_active": false, "kinetic_energy": "Se 61%, W 39%", "motion": "stretches W–Se antisymmetrically"}, {"frequency_cm-1": 312, "symmetry": "Ag", "relative_intensity": null, "raman_active": true, "kinetic_energy": "Se 59%, W 41%", "motion": "stretches W–Se antisymmetrically"}, {"frequency_cm-1": 313, "symmetry": "B1g", "relative_intensity": null, "raman_active": true, "kinetic_energy": "Se 61%, W 39%", "motion": "stretches W–Se antisymmetrically"}, {"frequency_cm-1": 314, "symmetry": "B2g", "relative_intensity": null, "raman_active": true, "kinetic_energy": "Se 60%, W 39%", "motion": "stretches W–Se antisymmetrically"}, {"frequency_cm-1": 314, "symmetry": "B2u (∥ b)", "relative_intensity": 100, "raman_active": false, "kinetic_energy": "Se 60%, W 40%", "motion": "stretches W–Se antisymmetrically"}, {"frequency_cm-1": 316, "symmetry": "B1u (∥ c)", "relative_intensity": 43, "raman_active": false, "kinetic_energy": "Se 60%, W 40%", "motion": "stretches W–Se antisymmetrically"}, {"frequency_cm-1": 316, "symmetry": "B3g", "relative_intensity": null, "raman_active": true, "kinetic_energy": "Se 60%, W 40%", "motion": "stretches W–Se antisymmetrically"}, {"frequency_cm-1": 317, "symmetry": "Au", "relative_intensity": null, "raman_active": false, "kinetic_energy": "Se 60%, W 40%", "motion": "stretches W–Se antisymmetrically"}, {"frequency_cm-1": 317, "symmetry": "Ag", "relative_intensity": null, "raman_active": true, "kinetic_energy": "Se 61%, W 38%", "motion": "stretches W–Se antisymmetrically"}, {"frequency_cm-1": 321, "symmetry": "B1u (∥ c)", "relative_intensity": 42, "raman_active": false, "kinetic_energy": "Se 61%, W 38%", "motion": "stretches W–Se antisymmetrically"}, {"frequency_cm-1": 324, "symmetry": "B2g", "relative_intensity": null, "raman_active": true, "kinetic_energy": "Se 62%, W 38%", "motion": "stretches W–Se antisymmetrically"}, {"frequency_cm-1": 330, "symmetry": "B3u (∥ a)", "relative_intensity": 1, "raman_active": false, "kinetic_energy": "Se 62%, W 38%", "motion": "stretches W–Se antisymmetrically"}]}, "structure": {"cell": {"a": 9.983, "b": 7.243, "c": 12.764}, "sites": [["Rb", "4c", 0.0455, 0.25, 0.1593], ["Rb", "4c", 0.3393, 0.25, 0.8883], ["W", "4c", 0.2493, 0.25, 0.5722], ["Se", "4c", 0.2139, 0.25, 0.3929], ["Se", "4c", 0.4775, 0.25, 0.612], ["Se", "8d", 0.1481, 0.5071, 0.644]], "relaxed_in": "r²SCAN+rVV10", "starting_structure": "a calculated one from the Materials Project"}, "ground_state": {"method": "r²SCAN+rVV10", "program": "dft", "energy_above_hull_meV_per_atom": 0, "magnetic_order": "none"}, "notes_on_the_results": {"notes": ["The second strongest line, at 311 cm⁻¹, is 84% as strong as the strongest, so a small error could make them change places.", "The Born charges, as means over directions and each element's atoms, are 1.28 for Rb, 2.28 for W and −1.21 for Se. A line's dipole needn't follow from the mean Born charges, since their principal values run from −2.86 to −0.31 for Se."]}, "run_times": {"this_property": ["r²SCAN+rVV10 finite-difference Γ-point phonons with their ground state (28 atoms, 24 k-points): 5.6 min on 16 vCPUs (AMD EPYC).", "r²SCAN DFPT permittivity and Born charges with their ground state (28 atoms, 24 k-points, further k-points of its own for the field's response): 6 s on one H100 GPU.", "Together these used 89 vCPU-minutes and 6 s of an H100."]}}